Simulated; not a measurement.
{"formula": "KLiZrCl6", "space_group": "P-31c", "property": "electric field gradients and quadrupole couplings", "method": {"name": "r²SCAN+rVV10", "program": "dft", "known_error": "In our tests on 74 crystals, 83 quadrupole couplings of various elements lay typically 10% from the measured ones, and within 25% four times in five, though small ones can be far off."}, "notes": ["The gradients are for atoms at rest. Vzz is the tensor's principal value of largest size. A coupling is the size of eQVzz/h, for the isotope's tabulated quadrupole moment Q (Stone, IAEA, INDC(NDS)-0833, 2021).", "The remaining notes are on the crystal's structure and ground state.", "The gap of a halide in r²SCAN+rVV10 is typically 25 to 35% too narrow, by our tests."], "structure": {"cell": {"a": 6.526, "c": 13.316}, "sites": [["K", "2b", 0, 0, 0], ["Li", "2c", "1/3", "2/3", 0.25], ["Zr", "2d", "2/3", "1/3", 0.25], ["Cl", "12i", 0.0082, 0.3756, 0.6425]], "relaxed_in": "r²SCAN+rVV10", "starting_structure": "a calculated one from the Alexandria database"}, "values": {"sites": {"K": {"Vzz_1e21_V_per_m2": -0.58, "asymmetry": 0.0, "isotope": "39K", "quadrupole_coupling_size_MHz": 0.846, "highest_NQR_line_MHz": 0.423}, "Li": {"Vzz_1e21_V_per_m2": -0.007, "asymmetry": 0.0, "isotope": "7Li", "quadrupole_coupling_size_MHz": 0.0071, "highest_NQR_line_MHz": 0.0035}, "Zr": {"Vzz_1e21_V_per_m2": -0.54, "asymmetry": 0.0, "isotope": "91Zr", "quadrupole_coupling_size_MHz": 2.28, "highest_NQR_line_MHz": 0.683}, "Cl": {"Vzz_1e21_V_per_m2": 5.57, "asymmetry": 0.21, "Vzz_axis": "towards a neighbouring Zr", "isotope": "35Cl", "quadrupole_coupling_size_MHz": 11.0, "highest_NQR_line_MHz": 5.54}}}, "ground_state": {"method": "r²SCAN+rVV10", "program": "dft", "energy_above_hull_meV_per_atom": 15, "magnetic_order": "none"}, "notes_on_the_results": {"notes": ["By Löwdin's projections, Cl's p orbital along the axis of Vzz holds 1.76 electrons, and the two across it 1.88 each on average. These counts move charge from anions to cations, so they compare only between sites with like neighbours, and to about 0.03 electron. In our tests an imbalance of under 0.2 electron followed the gradient poorly."]}, "run_times": {"this_property": ["r²SCAN+rVV10 single point with electric field gradients (18 atoms, 108 k-points): 12 s on 16 vCPUs (Intel Xeon).", "r²SCAN+rVV10 single point (18 atoms, 108 k-points): 11 s on 16 vCPUs (AMD EPYC).", "Together these used 6.1 vCPU-minutes."]}}